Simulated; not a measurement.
{"formula": "Pd8Se", "space_group": "I4/mmm", "property": "electric field gradients and quadrupole couplings", "method": {"name": "r²SCAN", "program": "dft", "known_error": "In our tests on 74 crystals, 83 quadrupole couplings of various elements lay typically 10% from the measured ones, and within 25% four times in five, though small ones can be far off."}, "notes": ["The gradients are for atoms at rest. Vzz is the tensor's principal value of largest size. A site's number counts its element's sites in the structure's order."], "caution": "Some of these results are doubtful; see the notes after them.", "structure": {"cell": {"a": 8.33, "c": 3.933}, "sites": [["Pd", "8h", 0.3324, 0.3324, 0], ["Pd", "8i", 0.3336, 0, 0], ["Se", "2a", 0, 0, 0]], "relaxed_in": "r²SCAN", "starting_structure": "a calculated one from the Alexandria database"}, "values": {"sites": {"Pd1": {"Vzz_1e21_V_per_m2": null}, "Pd2": {"Vzz_1e21_V_per_m2": null}, "Se": {"Vzz_1e21_V_per_m2": -1.06, "asymmetry": 0.0, "Vzz_axis": "along c"}}}, "ground_state": {"method": "r²SCAN", "program": "dft", "energy_above_hull_meV_per_atom": 75, "magnetic_order": "none"}, "notes_on_the_results": {"notes": ["In 10²¹ V/m², Vzz comes out as −3.17 (asymmetry 0.38) at Pd1 and +2.94 (asymmetry 0.15) at Pd2. That isn't given as a value, since it's what is left of large parts that cancel, on which our codes have disagreed.", "By Löwdin's projections, Se's p orbital along the axis of Vzz holds 1.36 electrons, and the two across it 1.35 each on average. These counts move charge from anions to cations, so they compare only between sites with like neighbours, and to about 0.03 electron. In our tests an imbalance of under 0.2 electron followed the gradient poorly."]}, "run_times": {"this_property": ["r²SCAN single point with electric field gradients (9 atoms, 3,000 k-points): 22 s on 16 vCPUs (AMD EPYC).", "r²SCAN single point with electric field gradients (9 atoms, 1,440 k-points): 36 s on 4 vCPUs (AMD EPYC).", "r²SCAN single point (9 atoms, 648 k-points): 31 s on 4 vCPUs (AMD EPYC).", "Together these used 10 vCPU-minutes."]}}